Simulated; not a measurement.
{"formula": "CuAu2Zn", "space_group": "I4/mmm", "property": "optical response and colour of a metal", "method": {"name": "r²SCAN", "program": "dft", "known_error": "In our tests on 21 metals, its reflectance near 633 nm missed the measured one by 4 percentage points in the median, but by 19 to 28 in copper, TiN and AuAl₂, and in an earlier test by 38 in VN."}, "notes": ["The spectrum is that of independent particles, without local fields or spin–orbit coupling. The free electrons' damping isn't calculated, but taken as 0.1 eV. The transitions between bands are smeared by 0.1 eV, and their lifetimes, which would smooth peaks and dips, are left out.", "A reflectance is a flat surface's at normal incidence, and the colour is that of its mirror reflection in daylight. They and ε are means over polarisations. The film is free-standing and has that mean ε, and the sunlight is AM1.5G. The sphere is far smaller than the wavelength, and a value for a range is a mean over photon energy. The dip is the lowest clear local minimum from 390 to 750 nm, and its place is only rough.", "r²SCAN puts the filled d bands of Cu and Au too high, so any transitions from them begin too low, in a true metal by some tenths of an eV.", "The lowest plasmon is taken as the first energy at which ε₁ rises through zero with an ε₂ under 2, or under 5 if that zero is sharp."], "values": {"unscreened_plasma_energy_of_free_electrons_eV": 9.41, "polarisation_of_plasmon_and_onset": "none, as they are those of the mean ε", "lowest_plasmon_eV": null, "interband_onset_eV": null, "reflectance_percent": {"450 nm": 44, "550 nm": 79, "633 nm": 94, "650 nm": 95}, "permittivity_at_633_nm": {"ε1": -15, "ε2": 1.9}, "dip_in_reflectance": {"wavelength_nm": 420, "reflectance_percent": 42}, "interband_ε2": {"0.5 eV": 28, "0.75 eV": 15, "1 eV": 4.6, "1.25 eV": 2.1, "1.5 eV": 1.2, "2 eV": 0.84, "3 eV": 7.8, "5 eV": 4.9}, "plasmonic_quality_−ε1/ε2_at_633_nm": 8.0, "colour_CIELAB": {"L*": 91, "a*": 3, "b*": 30, "C*": 30}, "sunlight_absorbed_by_an_opaque_piece_percent": 16, "daylight_through_a_10_nm_film_percent": 58, "width_of_hyperbolic_range_eV": 0.0, "absorption_of_a_small_sphere_in_water_um2_per_um3": {"400 to 700 nm": 30, "700 to 1350 nm": 0.52}, "mean_interband_ε2_from_800_to_2500_nm": 8.9}, "structure": {"cell": {"a": 4.441, "c": 6.089}, "sites": [["Cu", "2a", 0, 0, 0], ["Au", "4d", 0, 0.5, 0.25], ["Zn", "2b", 0, 0, 0.5]], "relaxed_in": "r²SCAN", "starting_structure": "a calculated one from the Open Quantum Materials Database"}, "ground_state": {"method": "r²SCAN", "program": "dft", "energy_above_hull_meV_per_atom": 0, "magnetic_order": "none"}, "notes_on_the_results": {"notes": ["The free electrons' plasma energy is 9.41 eV (9.4 across c and 9.5 along c). The mean ε₁ first rises through zero at 7.15 eV, but with an ε₂ of 3.3 that is too damped to count as a plasmon. With such a loss a zero counts only if its width is under a fifth of its energy, and this one's width is 6.60 eV. The mean ε has no plasmon up to 23 eV.", "Up to 8 eV, the mean ε₂ of the transitions between bands has a local peak of 9.6 at 3.3 eV. It is already over 1 at 0.3 eV, the lowest energy that is looked at, so no onset is given. But it falls under 1 higher up. Counting only energies below 5 eV, it stays there longest from 1.59 eV, and that stretch ends at 2.05 eV.", "Between 0.5 and 5 eV, a small sphere of it in water absorbs with its most prominent peak at 2.47 eV, where its cross-section for each volume is 55 μm² per μm³ and ε is −4.5 + 4.4i. By 5 eV that cross-section has risen further, to 78. The sphere's plasmon needs ε₁ near −3.5 and a small ε₂.", "From 7.09 eV to 7.17 eV, ε₁ is negative for one polarisation and positive for another. But to count as hyperbolic it has to be larger in size than ε₂ in both, and no such range is 0.05 eV wide. Within that stretch it comes nearest at 7.13 eV, where ε is −0.05 + 3.3i across c and 0.04 + 3.4i along c."]}, "run_times": {"this_property": ["r²SCAN single point with independent-particle optics (4 atoms, 10×10×10 k-mesh, 56 bands, k·p interpolation between the k-points): 40 s on 4 vCPUs (AMD EPYC)."]}}